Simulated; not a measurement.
{"material": "amorphous SiO₂/largely crystalline HfO₂ with an oxide layer of 50% Ge and 50% In", "family": "dipole layers between amorphous silica and largely crystalline hafnia", "design": {"dopant": "In", "codopant": "Ge", "share": 50}, "added_cations_1e14_per_cm2": {"Ge": 3.63, "In": 3.63}, "method": "Learned potentials made this structure. NEP89 quenched the two films, and PET-MAD relaxed them, and then, with every mass set to 25 u, melted the middle of the stack at 5000 K, held it at 3200 K for 4.5 ps, cooled it to 1400 K in 9 ps and then to 100 K, and relaxed it. r²SCAN at 500 eV (PAW, Γ point, dipole correction) then relaxed it for up to 12 steps, towards 0.12 eV/Å. Atoms tagged 0 stayed where the potentials put them, and those tagged 2 moved as one body. The undoped stacks' and crystalline oxides' values were calculated beforehand in the DFT code, with the same PAW files. A threshold shift is the vacuum step of a blank, which is the same stack with a layer of HfO₂, less this stack's.", "check_against_measurements": "This method missed its check: for six elements, differences between mean shifts were 0.32 V off, where 0.25 was allowed and predicting no change gives 0.44. That supports a large change's direction, and not its size. The other quantities are unchecked. No measured shift was compared for Ge. No measured shift was compared for In.", "limits": "There is no silicon channel, gate metal or fixed charge, and the layer was put at the interface by hand. The potentials have no explicit long-range electrostatics. PET-MAD's energies favour large dipoles more than r²SCAN's do, so it probably exaggerates differences between layers. The slab's free faces can set its gap. The melt's height is fixed by an assumed volume for each oxide, which the added thickness mostly repeats.", "note": "This is one small glass. Its step scatters from glass to glass by 0.6 to 1.2 V, depending on the layer, so only the mean of many is a prediction. A state's shares are as the DFT code divides it among the atoms, and another division would give other shares.", "zero_of_the_shifts": "The blank only adds HfO₂ to HfO₂, which should shift nothing, yet its vacuum step lies 0.26 ± 0.05 V from that of the stack with no layer, for an unknown cause. So the zero of these shifts is unsure by about that much, and those from the blank were mostly more negative than the measured ones. This layer's mean shift is negative from the blank and positive from the stack with no layer, so the calculation doesn't show which way it moves a threshold.", "threshold_shift_of_all_cells_V": {"mean": -0.031, "standard_error": 0.067, "cells": 126, "mean_from_the_stack_with_no_layer": 0.234}, "r2SCAN": {"vacuum_step_hafnia_less_silica_eV": -2.281, "slab_gap_eV": 3.532, "highest_filled_state_shares": {"O": 0.95, "Si": 0.03, "Hf": 0.0, "In": 0.02, "Ge": 0.0}, "lowest_empty_state_shares": {"O": 0.57, "Si": 0.03, "Hf": 0.1, "In": 0.2, "Ge": 0.11}, "threshold_shift_V": 0.386, "largest_force_left_eV_per_angstrom": 0.082, "dopants": {"Ge": {"effective_coordination_number": 4.01, "oxygen_bond_angstrom": 1.774, "share_of_its_oxygens_on_Si": 0.47, "share_of_its_oxygens_on_Hf": 0.53}, "In": {"effective_coordination_number": 5.13, "oxygen_bond_angstrom": 2.152, "share_of_its_oxygens_on_Si": 0.33, "share_of_its_oxygens_on_Hf": 0.76}}, "Si_O_Si_bridges": 39, "oxygens_on_one_Si": 19, "O_O_bonds": 0}, "structure_from_the_learned_potentials": {"cell_angstrom": [10.5, 10.5, 29.0], "elements": "O O O O Si Si O Si Si Si Si O O Si O O O O Si O O O Si O O O Si Si O Si Si Si Si O O O O Si O O O Si O Si O O O O Si O O O O O O Si Si O Si O O O O O Si O O O O Si O O Hf O O O O O O O O O O O O O O Hf O Hf O Hf O O Hf O O O O O Hf Hf O Hf O O O O O Hf O Hf Hf Hf O Hf O Hf O Hf O O O O O O Hf Hf Hf O Hf O O O Hf Hf Hf O O O O Hf Hf O O O In O O O O O O In In In Ge O O Ge O O Ge O Ge O", "tags": "1110011010111111010010010010010001010111011110111000001101001110101001011121111211222112221122121211212122222221122212121212111222121121211211121111111111111111111111", "positions_angstrom": [[1.775, 3.678, 10.993], [0.503, 6.275, 14.137], [2.766, 2.215, 13.004], [1.158, 9.436, 7.292], [10.282, 9.322, 8.099], [7.221, 7.494, 12.034], [4.323, 9.772, 12.859], [3.871, 9.848, 6.607], [2.092, 3.658, 12.592], [7.702, 5.45, 6.558], [3.8, 0.21, 9.496], [4.271, 7.052, 10.955], [1.182, 6.224, 10.851], [9.763, 8.919, 12.786], [6.667, 8.981, 11.84], [7.283, 5.55, 16.372], [6.388, 6.367, 6.359], [0.719, 9.148, 12.02], [8.786, 3.986, 8.951], [4.925, 8.612, 6.437], [10.281, 4.465, 9.336], [4.45, 1.598, 8.928], [5.206, 7.167, 7.12], [9.341, 4.965, 12.055], [5.641, 7.363, 8.685], [8.546, 9.056, 5.519], [1.883, 5.696, 18.563], [4.771, 2.083, 7.415], [7.656, 3.997, 5.824], [1.229, 4.872, 9.982], [1.164, 9.407, 5.681], [3.706, 4.853, 8.015], [9.131, 0.048, 5.922], [4.84, 5.012, 9.248], [3.899, 6.18, 7.079], [8.026, 3.525, 10.327], [9.299, 10.493, 7.551], [8.247, 3.756, 11.905], [8.93, 10.308, 12.615], [3.024, 4.861, 13.081], [9.624, 7.906, 7.638], [0.921, 10.293, 10.836], [2.111, 5.864, 16.781], [9.817, 1.161, 12.786], [4.986, 10.198, 10.429], [0.422, 7.996, 5.272], [2.418, 0.169, 10.376], [6.637, 6.943, 13.441], [5.357, 6.424, 9.975], [3.931, 3.467, 7.183], [6.352, 2.299, 7.283], [4.395, 0.877, 6.372], [0.125, 0.099, 5.215], [2.744, 9.601, 5.422], [8.856, 7.696, 12.254], [3.587, 9.152, 14.115], [9.46, 7.758, 6.002], [6.798, 6.463, 10.835], [7.792, 2.586, 6.629], [8.871, 6.288, 5.782], [9.931, 5.951, 16.668], [0.298, 1.163, 11.48], [0.566, 5.01, 19.206], [8.246, 1.367, 5.639], [5.593, 10.166, 11.911], [8.867, 2.793, 7.84], [4.857, 1.262, 14.84], [2.251, 5.004, 8.714], [7.91, 5.144, 8.164], [10.136, 5.034, 13.487], [3.472, 9.816, 8.194], [0.046, 9.634, 9.644], [1.602, 2.248, 17.716], [3.564, 8.006, 17.799], [1.438, 9.358, 23.782], [3.174, 2.352, 20.141], [2.678, 4.06, 18.207], [8.15, 4.039, 18.206], [5.638, 5.917, 19.501], [6.681, 5.86, 23.785], [3.07, 9.255, 20.038], [0.317, 2.213, 19.291], [1.753, 7.608, 21.965], [9.496, 9.363, 23.732], [9.492, 5.867, 23.74], [4.796, 6.222, 15.615], [6.046, 7.806, 17.634], [5.533, 0.61, 23.354], [4.283, 4.118, 21.772], [8.125, 5.864, 22.263], [5.642, 9.281, 19.915], [4.484, 7.665, 19.665], [4.283, 0.61, 21.767], [7.009, 4.112, 21.969], [9.534, 3.94, 19.73], [7.008, 0.612, 21.969], [3.069, 5.905, 19.821], [4.239, 5.87, 23.73], [8.824, 4.806, 14.442], [0.314, 9.622, 19.337], [5.537, 4.112, 23.357], [4.399, 0.644, 19.597], [7.007, 7.612, 21.972], [4.38, 3.929, 19.54], [1.756, 0.61, 21.965], [9.535, 0.612, 21.779], [9.495, 2.362, 23.734], [6.682, 9.362, 23.785], [1.754, 4.114, 21.96], [2.871, 9.36, 22.249], [4.24, 9.363, 23.722], [9.519, 0.667, 19.67], [1.858, 9.299, 18.137], [0.29, 0.61, 23.36], [9.534, 4.114, 21.78], [5.533, 7.611, 23.358], [6.215, 1.037, 12.475], [0.291, 4.111, 23.361], [4.611, 9.035, 15.38], [0.288, 7.609, 23.363], [1.236, 7.293, 18.708], [1.437, 5.857, 23.783], [8.306, 9.502, 20.185], [1.438, 2.364, 23.776], [5.215, 3.842, 17.646], [2.879, 0.615, 18.201], [9.023, 4.12, 16.327], [2.874, 5.862, 22.252], [8.123, 9.362, 22.261], [4.24, 2.363, 23.721], [7.279, 6.06, 18.32], [6.682, 2.362, 23.781], [0.107, 1.03, 14.218], [0.1, 3.102, 16.758], [8.125, 2.362, 22.26], [7.111, 9.475, 18.529], [2.872, 2.363, 22.247], [5.639, 2.328, 19.661], [8.398, 2.319, 20.233], [9.536, 7.609, 21.779], [8.515, 5.807, 20.065], [6.576, 5.359, 14.533], [6.364, 2.281, 14.038], [4.282, 7.61, 21.769], [8.769, 2.401, 12.722], [7.526, 2.625, 15.727], [9.905, 7.635, 19.674], [8.361, 7.773, 18.282], [2.47, 10.374, 14.607], [5.214, 3.869, 14.639], [2.764, 7.839, 13.835], [2.676, 2.61, 15.88], [5.673, 0.362, 17.947], [2.698, 6.677, 12.149], [6.689, 2.229, 17.744], [3.799, 4.417, 16.17], [4.711, 7.72, 16.478], [0.853, 0.303, 16.809], [0.664, 3.776, 13.428], [3.195, 1.588, 14.559], [6.903, 3.992, 12.821], [10.115, 8.868, 14.392], [0.64, 10.087, 15.2], [8.271, 0.614, 18.091], [0.753, 6.726, 15.873], [1.203, 8.434, 16.228]]}, "structure_after_r2SCAN": {"cell_angstrom": [10.5, 10.5, 29.0], "elements": "O O O O Si Si O Si Si Si Si O O Si O O O O Si O O O Si O O O Si Si O Si Si Si Si O O O O Si O O O Si O Si O O O O Si O O O O O O Si Si O Si O O O O O Si O O O O Si O O Hf O O O O O O O O O O O O O O Hf O Hf O Hf O O Hf O O O O O Hf Hf O Hf O O O O O Hf O Hf Hf Hf O Hf O Hf O Hf O O O O O O Hf Hf Hf O Hf O O O Hf Hf Hf O O O O Hf Hf O O O In O O O O O O In In In Ge O O Ge O O Ge O Ge O", "tags": "1110011010111111010010010010010001010111011110111000001101001110101001011121111211222112221122121211212122222221122212121212111222121121211211121111111111111111111111", "positions_angstrom": [[1.823, 3.534, 10.904], [0.444, 6.007, 14.037], [2.736, 1.962, 12.897], [1.158, 9.436, 7.292], [10.282, 9.322, 8.099], [7.288, 7.314, 11.935], [4.276, 9.542, 12.768], [3.871, 9.848, 6.607], [2.076, 3.419, 12.51], [7.702, 5.45, 6.558], [3.818, 0.2, 9.479], [4.34, 6.904, 11.002], [1.172, 6.063, 10.922], [9.791, 8.763, 12.615], [6.639, 8.763, 11.779], [7.212, 5.166, 16.209], [6.388, 6.367, 6.359], [0.786, 9.064, 11.967], [8.786, 3.986, 8.951], [4.925, 8.612, 6.437], [10.283, 4.415, 9.342], [4.45, 1.598, 8.928], [5.206, 7.167, 7.12], [9.287, 4.776, 11.972], [5.641, 7.363, 8.685], [8.546, 9.056, 5.519], [1.742, 5.26, 18.394], [4.771, 2.083, 7.415], [7.656, 3.997, 5.824], [1.239, 4.774, 9.967], [1.164, 9.407, 5.681], [3.706, 4.853, 8.015], [9.131, 0.048, 5.922], [4.857, 4.966, 9.212], [3.899, 6.18, 7.079], [7.979, 3.414, 10.25], [9.299, 10.493, 7.551], [8.184, 3.576, 11.828], [8.939, 10.137, 12.443], [2.986, 4.599, 13.102], [9.624, 7.906, 7.638], [0.967, 10.243, 10.81], [2.021, 5.46, 16.623], [9.776, 1.002, 12.704], [4.99, 10.066, 10.347], [0.422, 7.996, 5.272], [2.452, 0.168, 10.374], [6.806, 6.729, 13.366], [5.392, 6.354, 9.936], [3.931, 3.467, 7.183], [6.352, 2.299, 7.283], [4.395, 0.877, 6.372], [0.125, 0.099, 5.215], [2.744, 9.601, 5.422], [8.917, 7.549, 12.033], [3.552, 8.916, 14.031], [9.46, 7.758, 6.002], [6.846, 6.297, 10.744], [7.792, 2.586, 6.629], [8.871, 6.288, 5.782], [9.855, 5.565, 16.552], [0.312, 1.093, 11.458], [0.435, 4.56, 19.057], [8.246, 1.367, 5.639], [5.56, 9.935, 11.829], [8.867, 2.793, 7.84], [4.807, 0.992, 14.733], [2.251, 5.004, 8.714], [7.91, 5.144, 8.164], [10.098, 4.768, 13.384], [3.472, 9.816, 8.194], [0.062, 9.6, 9.643], [1.519, 1.85, 17.644], [3.38, 7.61, 17.602], [1.264, 8.885, 23.573], [2.993, 1.903, 19.907], [2.572, 3.672, 18.056], [8.014, 3.6, 18.028], [5.46, 5.456, 19.412], [6.506, 5.387, 23.576], [2.897, 8.799, 19.852], [0.178, 1.734, 19.172], [1.578, 7.135, 21.756], [9.322, 8.89, 23.524], [9.318, 5.394, 23.531], [4.699, 5.927, 15.396], [5.823, 7.324, 17.542], [5.359, 0.137, 23.145], [4.109, 3.644, 21.563], [7.951, 5.39, 22.054], [5.47, 8.847, 19.728], [4.32, 7.226, 19.464], [4.109, 0.137, 21.558], [6.834, 3.639, 21.76], [9.403, 3.451, 19.531], [6.833, 0.138, 21.76], [2.902, 5.49, 19.659], [4.065, 5.397, 23.521], [8.794, 4.461, 14.323], [0.126, 9.13, 19.18], [5.363, 3.639, 23.148], [4.256, 0.195, 19.395], [6.833, 7.139, 21.763], [4.245, 3.524, 19.359], [1.582, 0.137, 21.756], [9.361, 0.139, 21.57], [9.32, 1.888, 23.525], [6.508, 8.889, 23.576], [1.579, 3.641, 21.75], [2.697, 8.886, 22.04], [4.066, 8.89, 23.513], [9.353, 0.196, 19.457], [1.684, 8.878, 17.982], [0.116, 0.137, 23.151], [9.36, 3.641, 21.571], [5.358, 7.138, 23.149], [6.194, 0.795, 12.387], [0.117, 3.638, 23.152], [4.592, 8.773, 15.288], [0.114, 7.136, 23.154], [1.084, 6.841, 18.519], [1.263, 5.384, 23.574], [8.115, 9.062, 19.984], [1.263, 1.891, 23.567], [5.146, 3.537, 17.484], [2.756, 0.157, 18.006], [8.95, 3.744, 16.179], [2.699, 5.389, 22.043], [7.949, 8.889, 22.052], [4.066, 1.89, 23.512], [7.071, 5.562, 18.175], [6.507, 1.888, 23.572], [0.02, 0.822, 14.156], [0.003, 2.74, 16.725], [7.951, 1.888, 22.051], [6.95, 9.009, 18.34], [2.698, 1.89, 22.038], [5.465, 1.903, 19.447], [8.223, 1.848, 20.014], [9.361, 7.136, 21.57], [8.345, 5.322, 19.88], [6.494, 5.123, 14.383], [6.315, 2.025, 13.923], [4.108, 7.137, 21.56], [8.69, 2.207, 12.626], [7.48, 2.226, 15.597], [9.743, 7.121, 19.458], [8.16, 7.281, 18.123], [2.402, 10.106, 14.523], [5.163, 3.581, 14.511], [2.749, 7.585, 13.809], [2.578, 2.272, 15.783], [5.53, -0.065, 17.765], [2.75, 6.426, 12.138], [6.562, 1.8, 17.551], [3.709, 4.09, 15.974], [4.553, 7.388, 16.307], [0.679, -0.046, 16.714], [0.62, 3.508, 13.294], [3.142, 1.306, 14.446], [6.821, 3.787, 12.711], [10.048, 8.648, 14.233], [0.543, 9.844, 15.072], [8.125, 0.13, 17.869], [0.668, 6.376, 15.775], [1.074, 8.08, 16.096]]}, "run_times": ["melt and quench of 2 cells with the learned potential PET-MAD, 64 runs (166 atoms): 2,093 to 8,731 s each on 4 vCPUs (AMD EPYC, Intel Xeon).", "r²SCAN relaxation, 128 runs (166 atoms): 123 to 1,197 s each on 16 vCPUs (AMD EPYC, Intel Xeon).", "HSE06 single point, 4 runs (166 atoms): 577 to 977 s each on 16 vCPUs (AMD EPYC, Intel Xeon)."]}